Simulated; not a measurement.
{"formula": "Sc2RuBi", "space_group": "P4/mmm", "property": "Mössbauer parameters", "of": {"nucleus": "99Ru"}, "method": {"name": "r²SCAN", "program": "dft", "known_error": "In our tests its isomer shifts missed 11 measured ones by 0.06 mm/s on average, of a range of 1.9."}, "notes": ["The parameters are for atoms at rest. Velocities are for the γ ray of 89.4 keV. The coupling is eQVzz, for the excited level's tabulated quadrupole moment Q of +231 mb (Stone, IAEA, INDC(NDS)-0833, 2021).", "The isomer shift is against Ru metal, from the density at the nucleus by a straight line that is fitted to the measured shifts of 11 sites. Four of those are complex ions, which we calculated in salts of our own choice. We haven't compared this nucleus's calculated couplings with measured ones.", "Spin–orbit coupling is left out, which can move the gradients at and beside Bi. In our tests it moved some heavy elements' by next to nothing, and Bi's in Bi₂Se₃ by over half."], "structure": {"cell": {"a": 3.265, "c": 7.939}, "sites": [["Sc", "2g", 0, 0, 0.1931], ["Ru", "1c", 0.5, 0.5, 0], ["Bi", "1d", 0.5, 0.5, 0.5]], "relaxed_in": "r²SCAN", "starting_structure": "a calculated one from the Alexandria database"}, "values": {"sites": {"Ru": {"isomer_shift_mm_per_s": -0.01, "quadrupole_coupling_mm_per_s": 0.56, "Vzz_1e21_V_per_m2": 7.26, "asymmetry": 0, "Vzz_axis": "along c"}}}, "ground_state": {"method": "r²SCAN", "program": "dft", "energy_above_hull_meV_per_atom": 124, "magnetic_order": "none"}, "notes_on_the_results": {"notes": ["By Löwdin's projections, Ru's d orbitals hold 7.56 electrons, and dxy + dx²−y² − (dxz + dyz)/2 − dz² is −0.23, with z along the axis of Vzz. These counts move charge from anions to cations, so they compare only between sites with like neighbours, and to about 0.03 electron. A positive imbalance makes Vzz more positive, but uneven p orbitals, which aren't counted, often outweigh it."]}, "run_times": {"this_property": ["r²SCAN single point with electric field gradients (4 atoms, 11,520 k-points): 13 s on 16 vCPUs (AMD EPYC).", "r²SCAN single point with electric field gradients (4 atoms, 4,536 k-points): 20 s on 4 vCPUs (AMD EPYC).", "r²SCAN single point (4 atoms, 2,400 k-points): 15 s on 4 vCPUs (AMD EPYC).", "Together these used 5.8 vCPU-minutes."]}}